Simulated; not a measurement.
{"material": "amorphous SiO₂/largely crystalline HfO₂ with an oxide layer of Pr, at 3.6×10¹⁴ cations/cm²", "family": "thinner and thicker dipole layers between amorphous silica and largely crystalline hafnia", "design": {"dopant": "Pr", "codopant": null, "share": 50, "cations": 4}, "added_cations_1e14_per_cm2": {"Pr": 3.63}, "method": "Learned potentials made this structure. NEP89 quenched the two films, and PET-MAD relaxed them, and then, with every mass set to 25 u, melted the middle of the stack at 5000 K, held it at 3200 K for 4.5 ps, cooled it to 1400 K in 9 ps and then to 100 K, and relaxed it. r²SCAN in our DFT code at 500 eV (PAW, Γ point, dipole correction) then relaxed it for up to 12 steps, towards 0.12 eV/Å. Atoms tagged 0 stayed where the potentials put them, and those tagged 2 moved as one body. The undoped stacks' and crystalline oxides' values were calculated beforehand in our DFT code, with the same PAW files. A threshold shift is the vacuum step of a blank, which is the same stack with a layer of HfO₂, less this stack's. The learned potential is poor for open 4f shells, so it melted La in place of Pr, and only the DFT relaxation tells the two apart. There Pr is trivalent, with its 4f electrons held in the core, so their levels are left out of the gap. The blank's layer has as many cations as this one. What HSE06 adds to the blank is taken from a blank with eight. No cell was tested for whether bonds still join the silica to the hafnia.", "check_against_measurements": "At this dose the method failed its check. With La, Al and Y, mean shifts from the blank were 0.165 V off, where predicting no shift gives 0.166, though the three came out in the measured order. From the stack with no layer, which wasn't the check's zero, they were 0.05 V off. The measured values were interpolated or scaled from other doses, and the other elements and quantities are unchecked at this one. No measured shift was compared for Pr.", "limits": "There is no silicon channel, gate metal or fixed charge, and the layer was put at the interface by hand. The potentials have no explicit long-range electrostatics. PET-MAD's energies favour large dipoles more than r²SCAN's do, so it probably exaggerates differences between layers. The slab's free faces can set its gap. The melt's height is fixed by an assumed volume for each oxide, which the added thickness mostly repeats.", "note": "This is one small glass. Its step scatters from glass to glass by 0.6 to 1.2 V, depending on the layer, so only the mean of many is a prediction. A state's shares are as our DFT code divides it among the atoms, and another division would give other shares.", "caution": "Some of these results are doubtful; see the notes after them.", "zero_of_the_shifts": "The blank only adds HfO₂ to HfO₂, which should shift nothing, yet its vacuum step lies 0.21 ± 0.05 V from that of the stack with no layer, for an unknown cause. So the zero of these shifts is unsure by about that much, and those from the blank were mostly more negative than the measured ones.", "threshold_shift_of_all_cells_V": {"mean": -0.309, "standard_error": 0.072, "cells": 127, "mean_from_the_stack_with_no_layer": -0.095}, "r2SCAN": {"vacuum_step_hafnia_less_silica_eV": -0.961, "slab_gap_eV": 4.38, "highest_filled_state_shares": {"Si": 0.04, "O": 0.95, "Hf": 0.0, "Pr": 0.01}, "lowest_empty_state_shares": {"Si": 0.0, "O": 0.4, "Hf": 0.6, "Pr": 0.0}, "threshold_shift_V": -0.271, "largest_force_left_eV_per_angstrom": 0.106, "dopants": {"Pr": {"effective_coordination_number": 5.56, "oxygen_bond_angstrom": 2.408, "share_of_its_oxygens_on_Si": 0.45, "share_of_its_oxygens_on_Hf": 0.6}}, "Si_O_Si_bridges": 44, "oxygens_on_one_Si": 8, "O_O_bonds": 0}, "structure_from_the_learned_potentials": {"cell_angstrom": [10.5, 10.5, 28.0], "elements": "Si Si O O Si O Si O Si Si O O O O O O Si O O Si O O Si O O O O O Si O O O O Si O O Si Si O O Si O Si Si O O Si Si O O O O O O Si O O O O O O O Si O O Si O Si Si O O Si O O O Hf Hf O Hf Hf O Hf Hf O O O O O O Hf O O O O O O O O O Hf Hf O O O Hf Hf O O O Hf O O O O Hf O Hf O O Hf Hf O Hf Hf Hf Hf O O O O O Hf O Hf O O O O O Hf O O O Hf Pr Pr Pr O O O O O O Pr", "tags": "1010111100011110001000011011000000011001111000111010100111000110000100011122122211121221221112212221211211121222212111221211212111222211212111221111111111", "positions_angstrom": [[1.863, 5.262, 13.203], [3.743, 7.962, 6.22], [9.933, 7.893, 13.335], [6.683, 7.696, 8.115], [10.226, 5.047, 10.965], [1.304, 7.894, 9.507], [6.5, 9.557, 11.97], [2.722, 5.628, 9.275], [7.82, 4.75, 7.273], [2.595, 2.684, 7.55], [5.491, 1.182, 6.386], [2.604, 6.526, 13.826], [5.077, 5.658, 12.569], [5.963, 0.369, 12.816], [6.18, 9.843, 10.406], [7.615, 5.301, 8.792], [2.109, 6.927, 8.53], [10.08, 1.79, 8.386], [6.356, 6.709, 10.553], [6.416, 6.373, 9.0], [4.412, 10.348, 8.348], [3.906, 3.559, 7.869], [4.159, 0.345, 6.812], [8.014, 9.444, 12.444], [5.726, 8.215, 12.505], [9.396, 4.462, 7.11], [5.407, 3.029, 12.449], [4.428, 1.149, 10.826], [6.806, 7.455, 6.503], [1.114, 6.364, 7.398], [6.284, 1.548, 8.883], [2.072, 2.208, 8.986], [2.573, 7.153, 5.368], [4.028, 4.717, 8.99], [5.128, 5.672, 8.337], [0.22, 3.955, 9.84], [10.175, 7.817, 9.574], [6.64, 1.864, 7.317], [7.368, 5.939, 6.248], [2.729, 3.952, 17.006], [10.374, 1.459, 12.512], [9.14, 4.434, 11.95], [9.6, 9.032, 12.294], [9.496, 8.738, 6.575], [3.752, 9.564, 5.92], [1.523, 3.654, 6.876], [4.787, 1.49, 12.38], [0.541, 2.4, 9.565], [4.459, 4.163, 10.428], [0.493, 5.216, 5.18], [7.498, 6.279, 13.076], [6.892, 3.44, 7.04], [1.002, 5.55, 11.862], [9.544, 8.254, 8.136], [1.056, 6.641, 5.806], [9.755, 6.351, 10.086], [9.765, 8.884, 10.702], [0.396, 1.645, 10.99], [3.296, 7.754, 7.784], [2.926, 1.389, 6.659], [8.011, 1.134, 6.92], [10.409, 10.335, 12.831], [4.407, 4.284, 12.025], [10.473, 7.84, 5.623], [5.292, 7.533, 5.888], [9.605, 1.288, 6.892], [10.063, 10.273, 6.51], [5.296, 0.462, 9.589], [0.107, 3.94, 6.172], [7.954, 8.522, 6.033], [10.096, 2.412, 5.784], [6.305, 6.693, 12.158], [8.604, 6.042, 18.529], [9.209, 2.937, 15.247], [1.859, 4.035, 21.003], [8.578, 0.533, 22.385], [6.653, 2.272, 17.313], [4.577, 7.539, 20.809], [3.332, 0.536, 22.394], [5.992, 2.285, 21.284], [5.868, 9.321, 19.133], [5.166, 0.33, 14.993], [0.606, 2.934, 15.546], [9.829, 4.038, 20.799], [0.091, 2.35, 19.104], [9.828, 0.536, 20.802], [4.628, 2.289, 22.761], [5.269, 0.531, 17.067], [4.577, 0.539, 20.807], [0.745, 5.786, 21.284], [0.889, 4.704, 14.403], [7.674, 5.516, 15.66], [0.149, 1.09, 16.583], [9.826, 7.537, 20.799], [1.858, 7.538, 21.004], [6.867, 9.682, 15.366], [9.876, 2.288, 22.759], [7.436, 9.286, 22.808], [7.435, 5.781, 22.813], [6.883, 9.307, 17.373], [5.992, 9.286, 21.286], [8.811, 1.789, 12.831], [0.587, 5.794, 19.163], [2.185, 2.286, 22.82], [9.995, 7.585, 18.579], [9.991, 0.595, 18.409], [5.979, 7.458, 17.156], [2.186, 9.286, 22.819], [0.35, 9.387, 19.102], [3.33, 7.536, 22.396], [7.107, 0.535, 20.993], [4.578, 4.043, 20.809], [1.857, 0.536, 21.006], [3.304, 9.126, 18.695], [0.745, 2.285, 21.288], [5.667, 2.208, 19.113], [6.941, 5.516, 17.508], [0.164, 4.414, 16.972], [9.877, 9.282, 22.759], [8.581, 7.532, 22.385], [9.722, 4.208, 18.704], [7.434, 2.283, 22.808], [4.155, 0.377, 18.82], [4.368, 7.397, 18.637], [0.744, 9.285, 21.287], [1.897, 5.68, 17.45], [7.108, 4.036, 20.994], [3.894, 1.324, 13.68], [8.73, 8.691, 17.489], [7.973, 3.627, 17.961], [7.104, 7.534, 21.001], [3.33, 4.035, 22.395], [9.876, 5.783, 22.756], [8.58, 4.033, 22.384], [3.203, 5.653, 19.017], [8.039, 0.718, 17.704], [4.627, 5.786, 22.771], [0.454, 7.128, 16.887], [2.184, 5.786, 22.815], [4.042, 3.759, 18.634], [3.368, 6.93, 16.872], [5.775, 5.834, 19.184], [4.629, 9.288, 22.765], [5.99, 5.783, 21.292], [4.468, 7.202, 14.886], [7.728, 3.836, 13.601], [9.689, 6.449, 14.986], [2.981, 4.123, 12.723], [6.658, 1.93, 15.282], [3.08, 2.012, 18.799], [0.775, 2.024, 13.736], [4.047, 9.299, 15.071], [5.507, 3.997, 17.164], [8.784, 0.592, 14.922]]}, "structure_after_r2SCAN": {"cell_angstrom": [10.5, 10.5, 28.0], "elements": "Si Si O O Si O Si O Si Si O O O O O O Si O O Si O O Si O O O O O Si O O O O Si O O Si Si O O Si O Si Si O O Si Si O O O O O O Si O O O O O O O Si O O Si O Si Si O O Si O O O Hf Hf O Hf Hf O Hf Hf O O O O O O Hf O O O O O O O O O Hf Hf O O O Hf Hf O O O Hf O O O O Hf O Hf O O Hf Hf O Hf Hf Hf Hf O O O O O Hf O Hf O O O O O Hf O O O Hf Pr Pr Pr O O O O O O Pr", "tags": "1010111100011110001000011011000000011001111000111010100111000110000100011122122211121221221112212221211211121222212111221211212111222211212111221111111111", "positions_angstrom": [[1.814, 5.336, 13.104], [3.743, 7.962, 6.22], [9.924, 7.935, 13.322], [6.683, 7.696, 8.115], [10.153, 5.03, 10.889], [1.293, 7.886, 9.512], [6.455, 9.556, 11.958], [2.718, 5.622, 9.263], [7.82, 4.75, 7.273], [2.595, 2.684, 7.55], [5.491, 1.182, 6.386], [2.614, 6.645, 13.478], [5.217, 5.572, 12.624], [5.804, 0.355, 12.732], [6.163, 9.823, 10.385], [7.615, 5.301, 8.792], [2.109, 6.927, 8.53], [10.08, 1.79, 8.386], [6.304, 6.725, 10.539], [6.416, 6.373, 9.0], [4.412, 10.348, 8.348], [3.906, 3.559, 7.869], [4.159, 0.345, 6.812], [7.964, 9.49, 12.453], [5.719, 8.189, 12.505], [9.396, 4.462, 7.11], [5.322, 2.983, 12.396], [4.361, 1.155, 10.695], [6.806, 7.455, 6.503], [1.114, 6.364, 7.398], [6.284, 1.548, 8.883], [2.072, 2.208, 8.986], [2.573, 7.153, 5.368], [4.028, 4.717, 8.99], [5.128, 5.672, 8.337], [0.191, 3.971, 9.754], [10.162, 7.834, 9.586], [6.64, 1.864, 7.317], [7.368, 5.939, 6.248], [2.186, 3.871, 16.712], [10.247, 1.521, 12.448], [9.071, 4.386, 11.848], [9.57, 9.079, 12.304], [9.496, 8.738, 6.575], [3.752, 9.564, 5.92], [1.523, 3.654, 6.876], [4.65, 1.477, 12.242], [0.535, 2.415, 9.544], [4.471, 4.206, 10.436], [0.493, 5.216, 5.18], [7.642, 6.332, 12.917], [6.892, 3.44, 7.04], [0.928, 5.508, 11.776], [9.544, 8.254, 8.136], [1.056, 6.641, 5.806], [9.702, 6.369, 10.055], [9.742, 8.908, 10.709], [0.343, 1.658, 10.952], [3.296, 7.754, 7.784], [2.926, 1.389, 6.659], [8.011, 1.134, 6.92], [10.318, 10.415, 12.848], [4.382, 4.298, 12.029], [10.473, 7.84, 5.623], [5.292, 7.533, 5.888], [9.605, 1.288, 6.892], [10.063, 10.273, 6.51], [5.304, 0.446, 9.558], [0.107, 3.94, 6.172], [7.954, 8.522, 6.033], [10.096, 2.412, 5.784], [6.35, 6.693, 12.132], [8.198, 6.119, 18.203], [9.004, 3.063, 15.008], [1.382, 4.07, 20.722], [8.102, 0.569, 22.104], [6.242, 2.334, 17.082], [4.1, 7.575, 20.528], [2.855, 0.571, 22.113], [5.516, 2.321, 21.003], [5.412, 9.372, 18.872], [4.862, 0.359, 14.803], [0.431, 2.994, 15.444], [9.353, 4.073, 20.517], [-0.345, 2.402, 18.832], [9.352, 0.572, 20.521], [4.151, 2.324, 22.48], [4.916, 0.594, 16.846], [4.101, 0.575, 20.525], [0.269, 5.821, 21.003], [0.877, 4.884, 14.385], [7.163, 5.513, 15.383], [-0.184, 1.126, 16.379], [9.35, 7.572, 20.518], [1.381, 7.573, 20.723], [6.565, 9.725, 15.174], [9.399, 2.324, 22.478], [6.959, 9.322, 22.527], [6.959, 5.817, 22.532], [6.511, 9.381, 17.16], [5.516, 9.321, 21.005], [8.653, 1.786, 12.673], [0.175, 5.83, 18.876], [1.708, 2.322, 22.539], [9.62, 7.629, 18.301], [9.59, 0.617, 18.179], [5.623, 7.52, 16.921], [1.71, 9.322, 22.538], [-0.023, 9.42, 18.861], [2.854, 7.571, 22.115], [6.631, 0.571, 20.712], [4.101, 4.079, 20.528], [1.381, 0.571, 20.725], [2.872, 9.134, 18.367], [0.268, 2.321, 21.007], [5.204, 2.264, 18.864], [6.519, 5.544, 17.248], [-0.292, 4.52, 16.697], [9.4, 9.318, 22.478], [8.105, 7.568, 22.104], [9.296, 4.27, 18.431], [6.958, 2.319, 22.526], [3.72, 0.381, 18.538], [3.941, 7.417, 18.34], [0.267, 9.32, 21.006], [1.488, 5.712, 17.098], [6.631, 4.071, 20.713], [3.645, 1.32, 13.444], [8.366, 8.845, 17.335], [7.531, 3.701, 17.733], [6.628, 7.569, 20.72], [2.854, 4.071, 22.114], [9.4, 5.819, 22.475], [8.104, 4.069, 22.102], [2.753, 5.661, 18.685], [7.661, 0.816, 17.477], [4.151, 5.822, 22.489], [0.063, 7.187, 16.607], [1.708, 5.822, 22.534], [3.594, 3.761, 18.378], [3.042, 6.882, 16.546], [5.323, 5.863, 18.909], [4.153, 9.324, 22.484], [5.514, 5.819, 21.011], [4.349, 7.27, 14.694], [7.51, 3.788, 13.414], [9.372, 6.298, 14.731], [2.954, 4.172, 12.71], [6.399, 1.991, 15.074], [2.637, 2.01, 18.499], [0.634, 2.196, 13.619], [3.766, 9.347, 14.91], [5.037, 4.021, 16.906], [8.503, 0.688, 14.791]]}, "notes_on_the_results": {"known_limit": "Where our DFT code holds a lanthanide's 4f shell in the core, it uses pslibrary's PAW files with an added f projector. That projector was set by agreement with VASP, so a repeat in VASP isn't wholly independent. "}, "run_times": ["melt and quench of 2 cells with the learned potential PET-MAD, 64 runs (154 atoms): 2,975 to 7,373 s each on 4 vCPUs (AMD EPYC, Intel Xeon).", "r²SCAN relaxation in our DFT code, 128 runs (154 atoms): 126 to 710 s each on 16 vCPUs (AMD EPYC, Intel Xeon).", "HSE06 single point in our DFT code, 4 runs (154 atoms): 412 to 942 s each on 16 vCPUs (AMD EPYC, Intel Xeon)."]}